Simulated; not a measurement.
{"formula": "BaHgSe2", "space_group": "Pmc2_1", "property": "point defect", "of": {"defect": "Hg on Se's site", "site": ["Se", "2a", 0, 0.2263, 0.621]}, "method": {"name": "HSE06 supercell at one k-point, with the atoms held where r²SCAN+rVV10 left them after a search in PBEsol, and corrected for its size", "program": "VASP 6.6.1, with our DFT code for the band gap and the permittivities, and pydefect 0.10.1 for the correction"}, "notes": ["Charges from +2 to −4 were calculated, in a supercell of 64 atoms whose images lie 11.6 Å apart. There, at one mean-value k-point, away from Γ, VASP relaxed 23 defect structures with PBEsol, and then, with r²SCAN+rVV10, the best at each charge that the defect held. A relaxation stops, often at its first step in the second functional, once it is predicted to gain under 4 meV more in the first or 8 meV in the second, and that gain is counted. One that runs out of steps may have up to 50 meV left. The size correction (after Kumagai and Oba) uses a static permittivity of 13.6 to 16.4 by axis. Of three sites it is on the one that is lowest at a charge of −4, by 0.49 and 0.71 eV in PBEsol. Its other charges were started only there, and on another site its levels may differ. Of the four sites that Se has, only three were calculated.", "Only the nearest neighbours are listed, so longer bonds may be left out.", "The remaining notes are on the crystal's structure and ground state.", "Without spin–orbit coupling, a narrow gap in r²SCAN+rVV10 of a compound of Sb, Te, Hg or Tl can be too wide as well as too narrow."], "caution": "Some of these results are doubtful; see the notes after them.", "structure": {"cell": {"a": 4.374, "b": 14.906, "c": 7.608}, "sites": [["Ba", "2a", 0, 0.1012, 0], ["Ba", "2a", 0, 0.3916, 0.3201], ["Hg", "2b", 0.5, 0.1433, 0.5066], ["Hg", "2b", 0.5, 0.3515, 0.8395], ["Se", "2a", 0, 0.2263, 0.621], ["Se", "2b", 0.5, 0.0164, 0.2755], ["Se", "2b", 0.5, 0.2603, 0.1116], ["Se", "2b", 0.5, 0.4701, 0.6113]], "relaxed_in": "r²SCAN+rVV10", "starting_structure": "a measured one from the Crystallography Open Database"}, "values": {"host_band_gap_eV": 1.56, "stable_charges": [2, 0, -2], "transition_levels": [{"charges": "+2/0", "above_valence_band_eV": 1.19, "below_conduction_band_eV": 0.38}, {"charges": "0/-2", "above_valence_band_eV": 1.55, "below_conduction_band_eV": 0.01}]}, "ground_state": {"method": "r²SCAN+rVV10", "program": "our DFT code", "energy_above_hull_meV_per_atom": 0, "magnetic_order": "none"}, "notes_on_the_results": {"notes": ["VASP then ran HSE06 on five of the defect's structures and on the perfect cell, with the atoms held. Those are the states that were stable in r²SCAN or might become so, and the hybrid hasn't tested any other charge. The valence-band top is the perfect cell's highest level, moved by r²SCAN's step from its k-point to the true top, and the gap of 1.6 eV is HSE06's by our DFT code. These values leave out spin–orbit coupling, which narrows the ground state's gap by 0.08 eV.", "As the Fermi level rises through the gap, the defect's charge goes from +2 to 0, then −2. (+2/0) lies 1.19 eV above the valence-band top and 0.38 eV below the conduction-band bottom. It takes more than one electron at once (negative U), and there the charge +1 lies 0.12 eV higher. (0/−2) lies 1.55 eV above the valence-band top and 0.01 eV below the conduction-band bottom. It takes more than one electron at once (negative U), and there the charge −1 lies 0.11 eV higher.", "Counting from the valence-band top, the study from r²SCAN+rVV10's energies, in the same gap, has (+2/0) at 1.10 eV; (0/−2) at 1.43 eV.", "At a charge of −2, it has 4 Hg at 2.79 to 2.90 Å and 2 Ba at 3.45 to 3.60 Å, where Se had 4 Hg at 2.66 to 3.32 Å and 2 Ba at 3.36 to 3.43 Å, and lies 0.6 Å off the site. At a charge of 0, it has 4 Hg at 2.79 to 3.67 Å and 2 Ba at 3.64 to 3.70 Å, where Se had 4 Hg at 2.66 to 3.32 Å and 2 Ba at 3.36 to 3.43 Å, and lies 0.4 Å off the site. At a charge of +2, it has 3 Hg at 3.17 to 3.86 Å and 2 Ba at 3.73 to 3.76 Å, where Se had 4 Hg at 2.66 to 3.32 Å and 2 Ba at 3.36 to 3.43 Å (of which 1 Hg is now 3.89 Å away), and lies 0.7 Å off the site, and 2 Hg atoms have moved 0.9 Å away from the defect's site.", "That near the conduction-band bottom, and at so high a charge, (0/−2) may not lie in the gap at all, given the error of the correction for the cell's size."], "on_the_method": {"known_error": "This sort of defect wasn't checked systematically, but donors' levels deeper than 0.1 eV were 0.3 eV from measured ones on average, and anion vacancies' 0.5 eV."}}, "run_times": {"this_property": ["Our DFT code, r²SCAN single point, 2 runs (16 atoms): 19 s (24 k-points) and 53 s (80 k-points) on 4 vCPUs (AMD EPYC).", "Our DFT code, r²SCAN single point with band energies (16 atoms, 24 k-points, bands at 44 k-points): 22 s on 16 vCPUs (Intel Xeon).", "Our DFT code, r²SCAN single point with band energies, 2 runs (16 atoms, 24 k-points): 22 s (bands at 7 k-points) and 26 s (bands at 8 k-points) on 4 vCPUs (AMD EPYC).", "Our DFT code, HSE06 single point with band energies (16 atoms, 30 k-points, bands at 2 k-points): 3.6 min on 32 vCPUs (Intel Xeon).", "Our DFT code, r²SCAN single point with band energies (16 atoms, 40 k-points, bands at 4 k-points): 28 s on 4 vCPUs (AMD EPYC).", "Our DFT code, r²SCAN DFPT Γ-point phonons, permittivity and Born charges with their ground state (16 atoms, 60 k-points, 180-point k-mesh for the density and further k-points of its own for the field's response): 4.5 min on 16 vCPUs (AMD EPYC).", "pydefect, finite-size charge corrections, 29 runs: 2 to 3 s each on 4 vCPUs, summing to 70 s.", "Its runs, timed or not, include those on the perfect crystal, and the semilocal search for the defect's structures."]}}